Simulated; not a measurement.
{"formula": "TaGe2", "space_group": "P6_222", "property": "dilute substitutional solute", "of": {"solute": "Ga"}, "method": {"name": "r²SCAN supercell, relaxed in a fixed cell and corrected for its strain", "program": "dft", "known_error": "In pure non-magnetic metals, plain r²SCAN missed 22 measured heats of solution by 0.13 eV on average and up to 0.5, 32 changes of volume by 0.6 Å³ and up to 3.8, with transition metals' the worst, and 18 bindings with a vacancy by 0.07 eV and up to 0.2, and all three heats at saturation were 0.3 to 0.7 eV too high; no compound was checked."}, "notes": ["One atom of Ga took the place of one of Ge or Ta in a supercell of 72 atoms that repeats every 9.9 Å, and the atoms were relaxed in the fixed cell. Each of two unlike sites was calculated.", "The values leave out spin–orbit coupling."], "caution": "Some of these results are doubtful; see the notes after them.", "values": {"replaces": "Ge", "heat_of_solution_from_its_element_eV": -0.29, "chemical_potential_of_the_replaced_atom_for_that_heat_from_its_element_eV": 0.0, "heat_of_solution_at_saturation_eV": -0.22, "change_of_volume_Å3_per_solute_atom": -0.1}, "structure": {"cell": {"a": 4.97, "c": 6.744}, "sites": [["Ta", "3c", 0.5, 0, 0], ["Ge", "6i", 0.1636, 0.3272, 0]], "relaxed_in": "r²SCAN", "starting_structure": "a measured one from the Crystallography Open Database"}, "ground_state": {"method": "r²SCAN", "program": "dft", "energy_above_hull_meV_per_atom": 26, "magnetic_order": "none"}, "notes_on_the_results": {"notes": ["Its heat of solution on Ge is −0.29 eV, counted from α-Ga (space group Cmce), so dissolving it gives off heat. By these energies the host lies above a mixture of other phases, and so can't grow in equilibrium. The conditions that those would set stand in for its growth, with a chemical potential, counted from the element at 0 K, of 0.00 eV for Ge. The heat would be 2.87 eV on Ta. At saturation the heat on Ge is −0.22 eV, with chemical potentials, counted from the elements at 0 K, of −0.06 eV for Ga and 0.00 eV for Ge, in equilibrium with elemental Ge, solid Ta₅Ge₃ from our own calculations and solid Ta₅Ga₁₃ (structure by analogy). That heat depends on how stable solid Ta₅Ge₃ and solid Ta₅Ga₁₃ really are, for which only a predicted structure was used. With little or no cost even then, it may dissolve far beyond the dilute limit, or form a compound that isn't listed. The host lies 26 meV per atom above its competing phases of other formulas, and is taken as level with them for the chemical potentials, which is a convention: setting them by the host and some of those phases could move a heat by many times that much.", "With the Ga on Ge, relaxing moves the nearest atoms: 5 Ge by 0.04 Å inwards; 5 Ta by 0.03 Å outwards. The Ga ends 0.02 Å off the site, and as nearest neighbours has 5 Ge at 2.62 to 2.84 Å and 5 Ta at 2.71 to 2.91 Å. By the cell's stress and the host's bulk modulus, each atom of Ga would hardly change the crystal's volume, by −0.1 Å³. This state has no moments, and no run started with one on the solute.", "On Ta the Ga would change the volume by +6.1 Å³, ends 0.62 Å off the site, and has 7 Ge at 2.54 to 2.86 Å and 2 Ta at 2.97 Å.", "No site between the atoms was calculated. Each cell was relaxed again after the Ga had been pushed 0.3 Å off its place, so that no symmetry could hold it. That lowered the cell's energy by 0.05 eV for the lone Ga on Ta, and the results above are for that form. A lower form may still have been missed. Zero-point motion and the entropy of vibrations are left out."]}, "run_times": {"this_property": ["Choice of a supercell: 2 s on 16 vCPUs (AMD EPYC).", "r²SCAN single point (9 atoms, 1,440 k-points): 32 s on 4 vCPUs (AMD EPYC).", "r²SCAN single point, 2 runs (9 atoms, 1,440 k-points): 25 s each on 4 vCPUs (AMD EPYC).", "r²SCAN single point, 6 runs (72 atoms): from 75 s (18 k-points, spin-polarised) to 8.0 min (180 k-points) on 16 vCPUs (AMD EPYC), summing to 23 min.", "r²SCAN relaxation in a fixed cell, 7 runs (72 atoms, 18 k-points): from 55 s (4 steps) to 2.1 min (7 steps) on 16 vCPUs (AMD EPYC), summing to 9.2 min.", "Together these used 8.6 vCPU-hours.", "Its runs, timed or not, include those on the perfect crystal, but not any shared ones behind its elements' energies and its competing phases."]}}